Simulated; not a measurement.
{"material": "amorphous In₇₄Si₂₆ oxide", "nominal_atomic_percent": {"In": 28.14, "O": 61.98, "Si": 9.89}, "how_its_cells_were_made": "The learned potential PET-MAD-S 1.6 cooled 6 melts of about 100 atoms (starting temperature 3400 to 4000 K) at 76 to 88 K/ps, with its pressure corrected to DFT's, to 45% of their starting temperature, and then to 300 K in a few ps. VASP, in r²SCAN+rVV10 without spin, then relaxed each glass's atoms and volume at 0 K. Springs kept the hot anions from pairing. So fast a quench leaves more disorder than a real glass has, and the composition may really crystallise or unmix.", "cell": "Number 4 of 6. One cell's values scatter about the glass's.", "atoms_in_the_cell": {"In": 28, "O": 62, "Si": 10}, "structure": {"method": "A learned potential's quench, last relaxed in r²SCAN+rVV10 by our DFT code.", "cubic_cell_side_angstrom": 10.807, "positions_angstrom": {"In": [[9.2, 4.68, 1.31], [0.75, 1.58, 1.45], [8.6, 7.42, 3.0], [7.08, 0.72, 10.06], [7.2, 3.49, 5.36], [3.54, 3.38, 6.25], [8.11, 3.52, 8.74], [6.58, 10.38, 2.65], [0.53, 8.86, 5.02], [3.65, 8.31, 6.14], [8.65, 9.17, 7.8], [9.38, 5.79, 6.52], [3.33, 5.83, 8.27], [4.5, 8.76, 9.91], [10.31, 0.48, 9.52], [6.06, 5.88, 0.45], [0.3, 9.01, 1.42], [2.44, 0.87, 8.97], [1.06, 3.82, 9.27], [4.58, 3.21, 9.9], [5.41, 3.14, 2.74], [10.11, 6.41, 9.68], [5.6, 0.94, 7.46], [10.66, 2.67, 6.51], [2.4, 5.84, 0.75], [3.55, 8.23, 2.56], [6.63, 6.5, 8.15], [8.33, 0.19, 5.34]], "O": [[9.46, 7.77, 0.35], [7.6, 5.97, 1.87], [7.36, 1.11, 1.28], [4.08, 6.23, 3.11], [0.29, 5.08, 0.09], [1.71, 8.69, 6.95], [3.7, 1.35, 10.67], [10.14, 5.74, 2.87], [2.27, 0.13, 1.76], [10.08, 4.29, 5.13], [5.49, 2.63, 6.18], [2.06, 4.41, 7.47], [1.59, 4.92, 4.02], [1.45, 2.31, 3.3], [2.47, 9.58, 9.33], [9.61, 9.48, 6.03], [8.31, 5.02, 10.2], [4.25, 7.03, 0.39], [5.36, 5.23, 9.11], [10.24, 8.62, 3.2], [10.45, 10.78, 0.73], [7.4, 9.0, 4.29], [8.28, 9.75, 9.88], [5.47, 10.46, 9.21], [10.68, 9.27, 8.86], [6.18, 0.68, 4.51], [4.6, 10.2, 6.22], [7.54, 4.8, 7.08], [4.36, 7.61, 8.03], [4.83, 9.56, 3.59], [6.32, 2.41, 9.04], [3.98, 5.5, 5.9], [8.94, 7.05, 8.13], [0.71, 0.12, 4.55], [4.42, 9.73, 1.0], [0.08, 6.7, 5.31], [1.76, 2.32, 5.74], [7.45, 8.86, 1.53], [8.7, 0.54, 3.32], [1.38, 7.09, 9.08], [7.48, 2.93, 3.18], [5.45, 7.29, 5.03], [8.7, 2.19, 6.02], [7.53, 0.09, 7.31], [5.96, 4.75, 4.2], [4.83, 1.18, 2.2], [10.13, 4.18, 8.03], [2.93, 4.59, 9.95], [3.76, 2.12, 8.07], [8.82, 1.82, 9.65], [3.38, 0.81, 4.48], [5.46, 3.94, 0.86], [2.37, 3.97, 1.64], [9.65, 2.64, 1.77], [0.59, 1.16, 7.86], [3.7, 3.46, 3.96], [1.05, 2.01, 10.26], [8.05, 6.63, 4.98], [6.85, 7.6, 10.08], [1.84, 7.71, 1.44], [6.94, 8.14, 6.89], [2.52, 8.39, 4.42]], "Si": [[1.83, 1.22, 4.54], [4.79, 5.83, 4.51], [6.98, 7.82, 5.3], [3.78, 0.43, 1.22], [4.72, 10.76, 4.68], [0.09, 5.44, 4.27], [8.0, 8.49, 0.07], [1.35, 8.65, 8.53], [8.37, 1.81, 2.39], [2.32, 3.75, 3.21]]}}, "density": {"method": "The volume that VASP's r²SCAN+rVV10 gave after the learned potential's quench.", "known_error": "It was 4% from the measured density (root mean square) in 45 oxide glasses and dense films.", "g_per_cm3": 5.9}, "thermal_conductivity": {"method": "Calculated by the harmonic theory of Allen and Feldman, in r²SCAN+rVV10 without spin, by our plane-wave PAW DFT code. That relaxed the cell's atoms again at its volume, to 0.003 eV/Å, and found its force constants by perturbation theory, at 500 eV and Γ. They were interpolated to 4×4×4 wavevectors, with the long-ranged forces of the Born charges. A mode's diffusivity sums its couplings to the others by the heat flux, and we gave that sum's delta function a Gaussian's standard deviation of 1.1 meV, which is four spacings of the lower half of the modes. The modes have Bose–Einstein statistics, and the structure is frozen at every temperature. Anharmonicity, the long free paths of sound waves, any electrons' heat and a film's interfaces are left out.", "known_error": "It usually reads low, and it failed its check on films. For about 55 bulk oxide glasses at room temperature, it gave a median 0.8 of the measured value, and 0.65 to 1.1 for eight in ten. About a quarter of those were measured as diffusivities, which we multiplied by our own heat capacities. For 19 oxide and nitride films the median was 0.8 too, but that range was 0.5 to 1.6, and it predicted the changes between one laboratory's films no better than assuming none. In–Zn and In–Ga–Zn oxides read 0.45 to 0.75, and no oxide of Hf or Zr could be checked. Other temperatures are nearly unchecked, and the cold values can be much lower still, as Si₃N₄'s was at 100 K.", "at_300_k_w_per_m_k": 0.718, "along_x_y_and_z_at_300_k_w_per_m_k": [0.714, 0.723, 0.717], "by_temperature_w_per_m_k": {"100 K": 0.425, "150 K": 0.547, "200 K": 0.626, "250 K": 0.68, "300 K": 0.718, "400 K": 0.765, "500 K": 0.792, "600 K": 0.808}}, "dielectric_response": {"method": "Perturbation theory in r²SCAN+rVV10 by our DFT code, on a shifted 2×2×2 mesh, with the ions' part from the harmonic modes at Γ. One soft mode can dominate that part in a cell.", "known_error": "These weren't themselves checked against measurements. In 356 oxide cells both constants were a median 2% above those of a method in VASP, whose static constant erred by about 25% against measured oxides. That one was 1.6 to 1.8 times too high for five of nine films with much La or Zr, and only 0.4 to 0.6 of the four highest measured constants, those of Nb₂O₅, SrTa₂O₆, LaLuO₃ and a bismuth borate.", "electronic_dielectric_constant": 3.89, "static_dielectric_constant": 15.1, "mean_born_charges_e": {"In": 3.29, "O": -2.02, "Si": 3.3}}, "run_times": ["r²SCAN+rVV10 relaxation, perturbation theory with a field and Allen–Feldman sums in our DFT code (100 atoms): 613 s on 16 vCPUs (AMD EPYC)."]}